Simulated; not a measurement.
{"film": "amorphous Al₂SiO₅", "guest": "W", "charge": "0", "method": "Plane-wave PAW DFT in our DFT code, at Γ, in fixed periodic cells with one added atom of the guest. Many starts were proposed by a learned potential, and r²SCAN found every structure here, with a cutoff of 330 eV, coarse grids and a held total spin. Energies are single points at those structures, with a free spin and the program's search for lower electronic states, in r²SCAN, r²SCAN+rVV10 and PBEsol at 570 eV, and in HSE06 and DD-PBE0 at 510 eV. (The cutoffs are smooth, and the program's warnings quote their upper ends, 10% higher.) Another method may prefer another site, spin or path than r²SCAN's. DD-PBE0 is PBE0 with 1/ε∞ of exact exchange, here 0.39. A full shell with a wide gap was tested for a magnetic state only in r²SCAN. There is no spin–orbit coupling, and no thermal or zero-point term. A cell's highest filled and lowest empty Kohn–Sham levels are given where they lie at the guest, shifted for its images, which can put them outside the gap.", "cells": "The film is modelled by 6 periodic cells, with no surface, which were chosen from 8 for a low energy, a wide gap and few dangling bonds. First the learned potential PET-MAD-S 1.6 quenched them from the melt at a median rate of about 70 K/ps, with springs to keep hot anions from pairing. r²SCAN, in an earlier build of our DFT code, then aged each by keeping whichever of over 100 local disturbances lowered it, and r²SCAN+rVV10 relaxed it to zero stress. This record uses 2 of them.", "check_against_measurements": "This film and charge haven't been checked. In the method's main check, which it missed, singly charged ions' barriers in SiO₂ and As₂Se₃ were about a quarter too low. Six looser comparisons were from 56% too low to 31% too high, and four disputed or doubtful measurements were missed by factors of 2 to 9.", "known_errors": "Cells' barriers scatter by a median 21% of their mean. A missed chain leaves a barrier too high, and a missed site too low. Searched twice as hard from another seed, 11 barriers under 2.8 eV moved by a mean of 7% (37% at worst). Higher ones are usually too high: 11 moved by a mean of 12% (39% at worst), mostly downwards. The RPA, at r²SCAN's structures, differed from 113 full shells' barriers by a mean of 4%, and VASP's r²SCAN from 14 barriers by 1%. In cells four times as large, 9 barriers at charge +1 moved by a mean of 1.4%, and 3 other saddles weren't found again. Real films have rarer and deeper traps, and other defects, than a few small cells do.", "film_alone": {"atoms_in_a_cell": {"Al": 28, "O": 70, "Si": 14}, "density_g_per_cm3": 2.85, "r²SCAN_permittivity_at_Γ_as_a_median_of_three_cells": {"static": 6.53, "optical": 2.55}, "gap_at_Γ_eV": {"r²SCAN": 4.64, "r²SCAN+rVV10": 4.55, "PBEsol": 3.92, "HSE06": 5.75, "DD-PBE0": 7.94}}, "definitions": "A cell's barrier is the highest top on the lowest chain of hops found that takes the guest from its lowest site to a site at least 10 Å away, and counts from the lowest site. The search, in r²SCAN, pulled the guest from the low sites in many directions, ran elastic bands between some of them, converged the saddles that mattered, and relaxed to both sides of each. The other methods were run only at the first site and r²SCAN's one or two highest tops, so they can miss their own highest. It's that atom's own barrier, with no field and no other defect. The charge is the whole cell's, and the barrier has no correction for its images. The film's strain energy is that of its atoms as they stand, with the guest taken away, over the untouched film. Its lasting change compares the last site with the first, each emptied and relaxed. Two of the film's atoms count as bonded up to 0.33 Å over their covalent radii's sum, unless both are Si, Ge, B or P and they share two or more N, O or C neighbours. A bond is listed as broken or made only if their distance also changes by over 0.5 Å, and a metal's contacts with metals, Si or Ge aren't listed.", "this_charge's_mean_energy_over_the_stablest_at_mid-gap_eV": {"HSE06": 1.5}, "methods_spread_percent_of_r²SCAN's": 3, "methods_agree_on_the_cells'_order": true, "rates": {"about": "log₁₀ of the rate a second of such a move, from each method's mean barrier, with an assumed prefactor of 10¹³ a second, no field, and the film and the charge unchanged. An error of 0.2 eV is 1.5 powers of ten at 400 °C.", "100 °C": {"r²SCAN": -34.0, "r²SCAN+rVV10": -33.6, "PBEsol": -33.5, "HSE06": -33.5, "DD-PBE0": -32.7, "r²SCAN's_slowest_and_fastest_cells": [-35.2, -32.7]}, "400 °C": {"r²SCAN": -13.1, "r²SCAN+rVV10": -12.8, "PBEsol": -12.8, "HSE06": -12.8, "DD-PBE0": -12.3, "r²SCAN's_slowest_and_fastest_cells": [-13.7, -12.4]}}, "by_cell": {"cell 1": {"search": "5 paths that a learned potential proposed, 579 pulls (69 of them drawing together atoms of the film that had lost a bond) and 13 bands met 319 sites and 71 converged saddles, in 27,211 force calls, of which the last 7,653 gained little or nothing.", "r²SCAN": {"first_site": {"film's_bonds_changed": {"broken": {"Al–O": 9}, "made": {"Al–O": 8}}, "neighbours_Å": "O 1.83, O 2.13, O 2.18, O 2.37, Al 2.61, Al 2.62, Al 2.71", "guest's_Bader_charge_e": 0.0, "cell's_moment_μB": 0, "highest_filled_level": {"over_the_film's_valence_edge_eV": 1.49, "share_on_the_guest": 0.45}, "lowest_empty_level": {"over_the_film's_valence_edge_eV": 3.33, "share_on_the_guest": 0.64}, "film's_strain_energy_eV": 9.55, "atoms_within_3.6_Å_of_the_guest_xyz": "O 1.77 -0.33 0.34; O -1.58 -0.65 -1.28; O -1.89 1.02 0.35; O 0.12 -2.27 0.65; Al 1.09 2.29 0.64; Al 0.23 0.33 2.59; Al 0.54 1.40 -2.26; Al 2.78 -0.59 -1.09; Al -2.54 0.92 -1.42; O -1.16 1.91 -2.08; O -1.07 -1.11 2.67; Si -0.95 -2.55 1.87; Si -1.60 -2.14 -2.02; Si -2.14 2.02 1.64; O 2.22 -2.27 -1.30; O 2.45 0.62 -2.38; O 2.73 2.16 -0.17; O -0.11 -2.47 -2.50; Al 1.78 -3.02 0.35; O -0.79 2.61 2.26"}, "highest_top": {"distance_from_the_lowest_site_Å": 10.2, "film's_bonds_changed_since_then": {"broken": {"Al–O": 13, "Si–O": 1}, "made": {"Al–O": 14}}, "neighbours_Å": "O 1.87, O 2.09, O 2.10, O 2.23, O 2.29", "guest's_Bader_charge_e": 1.43, "cell's_moment_μB": 0.0, "guest's_Hirshfeld_moment_μB": 0.05, "highest_filled_level": {"over_the_film's_valence_edge_eV": 2.48, "share_on_the_guest": 0.64}, "lowest_empty_level": {"over_the_film's_valence_edge_eV": 4.18, "share_on_the_guest": 0.63}, "film's_strain_energy_eV": 10.98, "atoms_within_3.6_Å_of_the_guest_xyz": "O 1.15 -0.06 1.48; O -1.38 -0.56 -1.47; O 0.40 1.04 -1.78; O 0.65 -2.12 0.24; O -0.08 2.27 0.30; Si 1.94 -1.45 1.04; Si -2.20 -1.53 -0.45; Al 2.02 1.52 -1.29; Al -1.05 0.63 -2.70; O 2.40 2.14 0.47; Si 1.16 2.85 1.28; O -3.27 -0.72 0.50; O 3.20 -1.41 0.06; Al -1.23 3.21 -0.62; O -2.04 2.15 -1.92"}, "hops": [{"top_eV": 1.79, "neighbours_at_the_top_Å": "O 1.83, O 2.21, O 2.22, O 2.23, Al 2.45, Al 2.53", "next_site_eV": 0.97, "neighbours_there_Å": "O 2.05, O 2.16, O 2.21, O 2.22, Al 2.46, O 2.46, Al 2.60", "guest_moves_Å": 0.8, "film's_largest_move_Å": 1.4}, {"top_eV": 2.58, "neighbours_at_the_top_Å": "O 2.02, O 2.25, O 2.38, O 2.53, Al 2.59, Al 2.61, O 2.81", "next_site_eV": 1.59, "neighbours_there_Å": "O 1.82, O 2.21, O 2.30, O 2.39, Al 2.42, Al 2.77", "guest_moves_Å": 2.8, "film's_largest_move_Å": 1.1, "lesser_sites_passed": 7}, {"top_eV": 2.75, "neighbours_at_the_top_Å": "O 1.86, O 2.06, O 2.51, Al 2.51, Si 2.57", "next_site_eV": 1.81, "neighbours_there_Å": "O 1.99, O 2.03, O 2.05, O 2.21, Si 2.48, Al 2.69, Al 2.85", "guest_moves_Å": 0.6, "film's_largest_move_Å": 1.1, "lesser_sites_passed": 3}, {"top_eV": 2.35, "neighbours_at_the_top_Å": "O 1.93, O 2.12, O 2.27, O 2.33, Si 2.42, Al 2.54", "next_site_eV": 0.5, "neighbours_there_Å": "O 1.91, O 2.01, O 2.06, Si 2.38, O 2.87", "guest_moves_Å": 3.1, "film's_largest_move_Å": 1.7, "lesser_sites_passed": 1}, {"top_eV": 3.45, "neighbours_at_the_top_Å": "O 2.09, O 2.15, O 2.27, O 2.27, O 2.28, Si 2.42, O 2.55, O 2.70", "next_site_eV": 2.95, "neighbours_there_Å": "O 1.95, O 1.96, O 1.98, O 1.99", "guest_moves_Å": 4.1, "film's_largest_move_Å": 1.3, "lesser_sites_passed": 7}, {"top_eV": 3.57, "neighbours_at_the_top_Å": "O 1.87, O 2.09, O 2.10, O 2.23, O 2.29", "next_site_eV": 1.61, "neighbours_there_Å": "O 1.74, O 2.04, O 2.07, O 2.12, Si 2.34, O 2.87", "guest_moves_Å": 1.0, "film's_largest_move_Å": 2.3, "lesser_sites_passed": 1}], "film's_bonds_changed_at_the_end": {"broken": {"Al–O": 13, "Si–O": 2}, "made": {"Al–O": 17}}, "lasting_change_in_the_film_eV": 2.58}}, "cell 2": {"search": "5 paths that a learned potential proposed, 892 pulls (110 of them drawing together atoms of the film that had lost a bond) and 33 bands met 410 sites and 73 converged saddles, in 36,617 force calls, of which the last 4,582 gained little or nothing.", "r²SCAN": {"first_site": {"film's_bonds_changed": {"broken": {"Al–O": 3, "Si–O": 1}, "made": {"Al–O": 4}}, "neighbours_Å": "O 1.94, O 2.10, O 2.28, Si 2.41, Al 2.56", "guest's_Bader_charge_e": 0.85, "cell's_moment_μB": 2.0, "guest's_Hirshfeld_moment_μB": 1.55, "highest_filled_level": {"over_the_film's_valence_edge_eV": 2.54, "share_on_the_guest": 0.62}, "lowest_empty_level": {"over_the_film's_valence_edge_eV": 3.64, "share_on_the_guest": 0.71}, "film's_strain_energy_eV": 6.25, "atoms_within_3.6_Å_of_the_guest_xyz": "O -1.66 0.57 -0.82; O 1.98 -0.40 0.57; O 0.65 0.59 -2.10; Si -0.79 0.79 2.14; Al 0.73 2.15 -1.20; O 2.57 1.78 -0.85; Al -2.44 -0.24 -2.19; Si 0.41 -0.43 -3.33; Si 2.53 -1.08 2.03; O -1.13 -0.58 3.18; O -2.49 1.06 2.12; O 1.21 -1.47 2.87; Al 3.40 0.14 -0.58; O -1.13 -3.28 0.18; O -0.75 3.11 -1.44; O -0.05 2.03 2.87; O -2.37 -2.09 -1.60"}, "highest_top": {"distance_from_the_lowest_site_Å": 6.5, "film's_bonds_changed_since_then": {"broken": {"Al–O": 5, "Si–O": 1}, "made": {"Al–O": 3, "Si–O": 1}}, "neighbours_Å": "O 2.05, O 2.07, O 2.14, O 2.27, O 2.65, Al 3.03", "guest's_Bader_charge_e": 1.35, "cell's_moment_μB": 2.0, "guest's_Hirshfeld_moment_μB": 1.7, "highest_filled_level": {"over_the_film's_valence_edge_eV": 1.36, "share_on_the_guest": 0.56}, "lowest_empty_level": {"over_the_film's_valence_edge_eV": 2.62, "share_on_the_guest": 0.68}, "film's_strain_energy_eV": 9.69, "atoms_within_3.6_Å_of_the_guest_xyz": "O -1.32 1.19 -1.03; O 1.88 -0.47 -0.70; O -1.83 0.25 1.08; O 1.03 -1.47 1.39; Al 1.37 -2.17 -0.29; O 0.24 -0.63 -2.57; Si -2.08 1.74 0.34; O -0.07 -2.92 -0.78; Al 0.60 2.84 0.85; O -1.15 2.80 1.06; O 1.00 2.93 -0.93; O -1.58 -2.08 2.11; Si -2.47 -0.78 2.24; Si 3.41 0.02 -0.33; Al 0.02 -2.49 2.58"}, "hops": [{"top_eV": 0.64, "neighbours_at_the_top_Å": "O 2.09, O 2.12, O 2.15, Si 2.38, Al 2.53", "next_site_eV": 0.08, "neighbours_there_Å": "O 2.11, O 2.18, O 2.18, Si 2.38, Al 2.54, O 2.55", "guest_moves_Å": 0.4, "film's_largest_move_Å": 1.1}, {"top_eV": 2.88, "neighbours_at_the_top_Å": "O 2.04, O 2.08, O 2.09, O 2.30, O 2.56", "next_site_eV": 1.9, "neighbours_there_Å": "O 2.06, O 2.11, O 2.12, O 2.15, O 2.19", "guest_moves_Å": 4.8, "film's_largest_move_Å": 1.2, "lesser_sites_passed": 7}, {"top_eV": 3.39, "top_is": "the highest point of a pull or a band, as no saddle converged", "neighbours_at_the_top_Å": "O 2.05, O 2.07, O 2.14, O 2.27, O 2.65, Al 3.03", "next_site_eV": 2.26, "neighbours_there_Å": "O 2.02, O 2.04, O 2.16, O 2.28, O 2.32", "guest_moves_Å": 3.9, "film's_largest_move_Å": 0.7, "lesser_sites_passed": 2}, {"top_eV": 2.94, "top_is": "the highest point of a pull or a band, as no saddle converged", "neighbours_at_the_top_Å": "O 1.95, O 2.11, O 2.18, O 2.24, O 2.52, Al 2.58", "next_site_eV": 2.31, "neighbours_there_Å": "O 1.96, O 2.00, O 2.08, O 2.35, O 2.42", "guest_moves_Å": 0.4, "film's_largest_move_Å": 0.8, "lesser_sites_passed": 1}, {"top_eV": 3.16, "top_is": "the highest point of a pull or a band, as no saddle converged", "neighbours_at_the_top_Å": "O 1.90, O 2.06, O 2.23, O 2.27, O 2.77, Al 2.81", "next_site_eV": 2.02, "neighbours_there_Å": "O 2.02, O 2.04, O 2.16, O 2.27, O 2.28", "guest_moves_Å": 0.4, "film's_largest_move_Å": 0.9}, {"top_eV": 3.25, "neighbours_at_the_top_Å": "O 1.89, O 1.96, O 2.00, Al 2.51, O 2.86", "next_site_eV": 2.72, "neighbours_there_Å": "O 1.89, O 2.01, O 2.13, O 2.28, Al 2.55", "guest_moves_Å": 1.5, "film's_largest_move_Å": 1.4, "lesser_sites_passed": 2}], "film's_bonds_changed_at_the_end": {"broken": {"Al–O": 6, "Si–O": 1}, "made": {"Al–O": 3, "Si–O": 1}}, "lasting_change_in_the_film_eV": -0.33}}}, "doubts": ["Some of these results are doubtful; see the notes after them."], "notes_on_the_results": {"doubts": ["At the highest top in cell 1, the state in HSE06 and DD-PBE0 has a moment of about 2 μB, but the structure was found with 0.", "In cell 1 the guest leaves the film damaged, so a lower way probably exists, which may be a collective one.", "At the highest top in cell 2, the state in HSE06 and DD-PBE0 has a moment of about 4 μB, but the structure was found with 2.", "At the highest top in cell 2, the program questions the state or energy in HSE06 and DD-PBE0 (changed_orbitals).", "The highest top in cell 2 is the highest point of a pull or a band, as no saddle converged, so it's rough."]}, "run_times": ["further relaxations at one charge, in r²SCAN at the searches' cutoff, in our DFT code, 2 runs (113 atoms): 140 to 186 s each on one H100.", "a stretch of the search for hops, in r²SCAN at the searches' cutoff, in our DFT code, 6 runs (113 atoms): 361 to 4,214 s each on one H100.", "searches for saddles and their ends with a learned potential, and not DFT, 4 runs (113 atoms): 284 to 790 s each on one shared H100.", "saddles from proposed paths, in r²SCAN at the searches' cutoff, in our DFT code, 2 runs (113 atoms): 131 to 250 s each on one H100.", "single points in r²SCAN, with the search for lower states, in our DFT code, 8 runs (112 to 113 atoms): 109 to 1,563 s each on 8 vCPUs (AMD EPYC 9755).", "single points in r²SCAN, then r²SCAN+rVV10, then PBEsol, with the search for lower states, in our DFT code, 6 runs (113 atoms): 235 to 420 s each on 8 vCPUs (AMD EPYC 9755).", "single points in HSE06, then DD-PBE0, with the search for lower states, in our DFT code, 6 runs (113 atoms): 31 to 51 s each on one H100.", "relaxations of the film with the guest taken out, in r²SCAN at the searches' cutoff, in our DFT code, 2 runs (112 atoms): 402 to 446 s each on 4 vCPUs (AMD EPYC 9755).", "bands that could complete a lower chain, in r²SCAN at the searches' cutoff, in our DFT code, 2 runs (113 atoms): 123 to 138 s each on one H100."]}